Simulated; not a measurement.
{"formula": "CaSiO3", "space_group": "C2/c", "property": "point defect", "of": {"defect": "Li on Ca's site", "site": ["Ca", "4e", 0, 0.6578, 0.25]}, "method": {"name": "DD-RSH-CAM supercell at one k-point, with the atoms held where r²SCAN left them after a search in PBEsol, and corrected for its size", "program": "VASP 6.6.1, with our DFT code for the band gap and the permittivities, and pydefect 0.10.1 for the correction", "known_error": "Four deep acceptors' levels were 0.4 to 1.2 eV deeper than measured."}, "notes": ["Only the nearest neighbours are listed, so longer bonds may be left out.", "In our tests on nine oxides of Zn, Cd or main-group metals, DD-RSH-CAM's gap was always wider than the measured one, by 0.7 eV on average. So this gap may be too wide, and levels may lie nearer one edge or both than is given.", "The remaining notes are on the crystal's structure and ground state.", "A real form can lie above another if it is made at high pressure or temperature. DFT can also misrank two forms, as r²SCAN puts rutile above anatase, and hcp Co above bcc.", "The gap in r²SCAN is typically 20 to 30% too narrow, by our tests."], "caution": "Some of these results are doubtful; see the notes after them.", "structure": {"cell": {"a": 6.826, "b": 11.846, "c": 19.59, "beta": 90.65}, "sites": [["Ca", "4a", 0, 0, 0], ["Ca", "4e", 0, 0.0045, 0.25], ["Ca", "4e", 0, 0.3288, 0.25], ["Ca", "4e", 0, 0.6578, 0.25], ["Ca", "8f", 0.0111, 0.3355, 0.5004], ["Si", "8f", 0.0933, 0.1703, 0.6279], ["Si", "8f", 0.2016, 0.2027, 0.1222], ["Si", "8f", 0.2066, 0.4615, 0.1249], ["O", "8f", 0.0517, 0.0574, 0.8739], ["O", "8f", 0.0561, 0.2815, 0.8748], ["O", "8f", 0.1096, 0.3327, 0.1237], ["O", "8f", 0.1452, 0.1491, 0.1936], ["O", "8f", 0.1523, 0.1546, 0.0479], ["O", "8f", 0.1547, 0.4876, 0.6974], ["O", "8f", 0.1581, 0.4849, 0.5524], ["O", "8f", 0.1911, 0.1721, 0.7022], ["O", "8f", 0.2009, 0.1703, 0.5565]], "relaxed_in": "r²SCAN", "starting_structure": "a measured one from the Crystallography Open Database"}, "values": {"host_band_gap_eV": 8.93, "stable_charges": [0, -1], "further_charges_may_be_stable": true, "transition_levels": [{"charges": "0/-1", "above_valence_band_eV": 2.73, "below_conduction_band_eV": 6.21}]}, "ground_state": {"method": "r²SCAN", "program": "our DFT code", "energy_above_hull_meV_per_atom": 17, "magnetic_order": "none"}, "notes_on_the_results": {"notes": ["Charges from +1 to −1 were calculated, in a supercell of 180 atoms whose images lie 11.8 Å apart. There, at one mean-value k-point, away from Γ, VASP relaxed twelve defect structures with PBEsol, and then, with r²SCAN, the best at each charge that the defect held. A relaxation stops, often at its first step in the second functional, once it is predicted to gain under 4 meV more in the first or 8 meV in the second, and that gain is counted. One that runs out of steps may have up to 50 meV left. The size correction (after Kumagai and Oba) uses a static permittivity of 7.6 to 10.1 by axis. Of three sites it is on the one that is lowest at a charge of −1, by 0.00 and 0.12 eV in PBEsol. Its other charges were started only there, and on another site its levels may differ. Of the five sites that Ca has, only three were calculated.", "VASP then ran DD-RSH-CAM on three of the defect's structures and on the perfect cell, with the atoms held. Those are the states that were stable in r²SCAN or might become so, and the hybrid hasn't tested any other charge. The valence-band top is the perfect cell's highest level, moved by r²SCAN's step from its k-point to the true top, and the gap of 8.9 eV is DD-RSH-CAM's by our DFT code. DD-RSH-CAM's share of exact exchange falls from 100% at short range to 37% at long range, which is the inverse of the crystal's electronic permittivity, and is half way between at 0.3 Å.", "As the Fermi level rises through the gap, the defect's charge goes from 0 to −1. (0/−1) lies 2.73 eV above the valence-band top and 6.21 eV below the conduction-band bottom. No positive state was found to be stable in the gap (but no starting structure put a second hole into the first one's distortion).", "Counting from the valence-band top, the study from r²SCAN's energies, in HSE06's gap of 6.5 eV, has (0/−1) at 1.78 eV. That puts (0/−1) 4.76 eV below HSE06's conduction-band bottom. That study's energy at a charge of 0 isn't plain r²SCAN's, whose self-interaction tends to spread a carrier. The trapped hole's energy is taken from its orbital, as calculated in the same structure without that carrier.", "At a charge of −1, it has 4 O at 1.92 to 2.48 Å, where Ca had 8 O at 2.27 to 2.65 Å (of which 4 O are now 3.14 to 3.45 Å away), and lies 0.8 Å off the site. At a charge of 0, with one unpaired electron and 87% of the atoms' spin on one O, it has 4 O at 1.89 to 2.48 Å, where Ca had 8 O at 2.27 to 2.65 Å (of which 4 O are now 3.15 to 3.45 Å away), and lies 0.9 Å off the site.", "At a charge of 0, DD-RSH-CAM leaves a force of 1.4 eV/Å, net of any in the perfect cell, on an atom, so that state might gain up to some tenths of an eV by relaxing. With self-interaction taken out, the study in r²SCAN traps a hole 1.78 eV from the valence-band top, at a charge of 0. Methods can differ by half an eV or more on such a carrier, even on one structure.", "The remaining notes are on the crystal's structure and ground state.", "The crystal lies 17 meV per atom above another structure of this formula, a measured one (COD 9005777) in space group P-1."]}, "run_times": {"this_property": ["Our DFT code, r²SCAN DFPT permittivity and Born charges with their ground state (60 atoms, 12 k-points, further k-points of its own for the field's response): 55 s on 16 vCPUs (AMD EPYC).", "Our DFT code, RPA@r²SCAN dielectric matrix at one q-point with its ground state (60 atoms, 3 k-points, 3,304 empty bands, 100 eV screening cutoff): 7.5 min on 16 vCPUs (AMD EPYC).", "Our DFT code, DD-RSH-CAM single point (60 atoms, 9 k-points): 2.6 min on 32 vCPUs (AMD EPYC).", "Our DFT code, r²SCAN single point (60 atoms, 12 k-points): 9 s on 16 vCPUs (AMD EPYC).", "Our DFT code, HSE06 single point (60 atoms, 9 k-points): 1.7 min on 32 vCPUs (AMD EPYC).", "Our DFT code, r²SCAN single point with band energies (60 atoms, 30 k-points, bands at 4 k-points): 29 s on 16 vCPUs (AMD EPYC).", "Our DFT code, r²SCAN DFPT Γ-point phonons, permittivity and Born charges with their ground state (60 atoms, 12 k-points, further k-points of its own for the field's response): 4.5 min on 16 vCPUs (AMD EPYC).", "pydefect, finite-size charge corrections, 28 runs: 3 to 6 s each on 4 vCPUs (AMD EPYC), summing to 1.9 min.", "Its runs, timed or not, include those on the perfect crystal, and the semilocal search for the defect's structures."]}}